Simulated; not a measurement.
{"formula": "KLi3TiO4", "space_group": "P-1", "property": "spin–orbit splittings at the band edges", "method": {"name": "r²SCAN with spin–orbit coupling", "program": "dft", "known_error": "In our tests on 11 semiconductors with no atom heavier than tellurium, r²SCAN's split-off energies were typically 5% under the measured ones (in Carrier and Wei, arXiv:cond-mat/0403409), while its gaps are usually too narrow, and its spin splittings have had only one test against measurement (Sakano et al., arXiv:1205.3005)."}, "notes": ["The bands, and so the gap, were made self-consistent with spin–orbit coupling, with no atom moved.", "The crystal has an inversion, which with time reversal keeps every level twofold, so no band's spins are split.", "Coordinates of k are in the reciprocal axes of the conventional cell.", "The remaining notes are on the crystal's structure and ground state.", "In a wide-gap oxide of Ti, V, Nb, Ta, Mo or W, the gap in r²SCAN is typically 0 to 15% below the measured edge of absorption, by our tests."], "structure": {"cell": {"a": 5.892, "b": 7.509, "c": 9.995, "alpha": 83.3, "beta": 76.51, "gamma": 79.53}, "sites": [["K", "2i", -0.0049, 0.3806, 0.3866], ["K", "2i", 0.0373, 0.1385, 0.1272], ["Li", "2i", 0.1893, 0.4489, 0.8979], ["Li", "2i", 0.1753, 0.9445, 0.3969], ["Li", "2i", 0.1888, 0.1831, 0.6467], ["Li", "2i", 0.4373, 0.0487, 0.8777], ["Li", "2i", 0.4616, 0.5694, 0.3747], ["Li", "2i", 0.466, 0.3113, 0.1176], ["Ti", "2i", 0.1678, 0.7007, 0.1485], ["Ti", "2i", 0.4492, 0.7952, 0.632], ["O", "2i", 0.141, 0.2052, 0.8485], ["O", "2i", 0.1765, 0.7066, 0.3291], ["O", "2i", 0.1867, 0.9438, 0.5921], ["O", "2i", 0.1859, 0.4753, 0.0921], ["O", "2i", 0.3536, 0.6121, 0.7581], ["O", "2i", 0.3631, 0.8397, 0.0294], ["O", "2i", 0.3746, 0.3332, 0.5111], ["O", "2i", 0.3813, 0.102, 0.2766]], "relaxed_in": "r²SCAN", "starting_structure": "a calculated one from the Materials Project"}, "values": {"r²SCAN_gap_without_the_coupling_eV": 5.3, "r²SCAN_gap_with_the_coupling_eV": 5.29, "valence_top_at": "near k = (0.15, 0.31, 0.52)", "conduction_bottom_at": "near k = (−0.04, 0.21, 0.38)", "valence_spin_splitting_meV": 0, "valence_spin_splitting_coefficient_α_eV_Å": 0, "conduction_spin_splitting_meV": 0, "conduction_spin_splitting_coefficient_α_eV_Å": 0}, "ground_state": {"method": "r²SCAN", "program": "dft", "energy_above_hull_meV_per_atom": 0, "magnetic_order": "none"}, "notes_on_the_results": {"notes": ["Without the coupling, neither edge is a threefold level that lies clear of the other bands, so no split-off energy is given."]}, "run_times": {"this_property": ["r²SCAN+SOC single point with band energies (36 atoms, 24 k-points, with a search for the band edges over many further k-points): 47 s on 16 vCPUs (Intel Xeon)."]}}